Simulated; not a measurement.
{"material": "amorphous SiO₂/largely crystalline HfO₂ with an oxide layer of 50% Ge and 50% Li, at 3.6×10¹⁴ cations/cm²", "family": "thinner and thicker dipole layers between amorphous silica and largely crystalline hafnia", "design": {"dopant": "Li", "codopant": "Ge", "share": 50, "cations": 4}, "added_cations_1e14_per_cm2": {"Ge": 1.81, "Li": 1.81}, "method": "Learned potentials made this structure. NEP89 quenched the two films, and PET-MAD relaxed them, and then, with every mass set to 25 u, melted the middle of the stack at 5000 K, held it at 3200 K for 4.5 ps, cooled it to 1400 K in 9 ps and then to 100 K, and relaxed it. r²SCAN at 500 eV (PAW, Γ point, dipole correction) then relaxed it for up to 12 steps, towards 0.12 eV/Å. Atoms tagged 0 stayed where the potentials put them, and those tagged 2 moved as one body. The undoped stacks' and crystalline oxides' values were calculated beforehand in the DFT code, with the same PAW files. A threshold shift is the vacuum step of a blank, which is the same stack with a layer of HfO₂, less this stack's. The blank's layer has as many cations as this one. What HSE06 adds to the blank is taken from a blank with eight. No cell was tested for whether bonds still join the silica to the hafnia.", "check_against_measurements": "At this dose the method failed its check. With La, Al and Y, mean shifts from the blank were 0.165 V off, where predicting no shift gives 0.166, though the three came out in the measured order. From the stack with no layer, which wasn't the check's zero, they were 0.05 V off. The measured values were interpolated or scaled from other doses, and the other elements and quantities are unchecked at this one. No measured shift was compared for Ge. No measured shift was compared for Li.", "limits": "There is no silicon channel, gate metal or fixed charge, and the layer was put at the interface by hand. The potentials have no explicit long-range electrostatics. PET-MAD's energies favour large dipoles more than r²SCAN's do, so it probably exaggerates differences between layers. The slab's free faces can set its gap. The melt's height is fixed by an assumed volume for each oxide, which the added thickness mostly repeats.", "note": "This is one small glass. Its step scatters from glass to glass by 0.6 to 1.2 V, depending on the layer, so only the mean of many is a prediction. A state's shares are as the DFT code divides it among the atoms, and another division would give other shares.", "zero_of_the_shifts": "The blank only adds HfO₂ to HfO₂, which should shift nothing, yet its vacuum step lies 0.21 ± 0.05 V from that of the stack with no layer, for an unknown cause. So the zero of these shifts is unsure by about that much, and those from the blank were mostly more negative than the measured ones.", "threshold_shift_of_all_cells_V": {"mean": -0.476, "standard_error": 0.076, "cells": 126, "mean_from_the_stack_with_no_layer": -0.257}, "r2SCAN": {"vacuum_step_hafnia_less_silica_eV": 0.622, "slab_gap_eV": 2.463, "highest_filled_state_shares": {"O": 0.95, "Si": 0.0, "Hf": 0.05, "Li": 0.0, "Ge": 0.0}, "lowest_empty_state_shares": {"O": 0.47, "Si": 0.52, "Hf": 0.0, "Li": 0.0, "Ge": 0.0}, "threshold_shift_V": -2.504, "largest_force_left_eV_per_angstrom": 0.087, "dopants": {"Ge": {"effective_coordination_number": 4.39, "oxygen_bond_angstrom": 1.789, "share_of_its_oxygens_on_Si": 0.44, "share_of_its_oxygens_on_Hf": 0.67}, "Li": {"effective_coordination_number": 3.86, "oxygen_bond_angstrom": 2.0, "share_of_its_oxygens_on_Si": 0.43, "share_of_its_oxygens_on_Hf": 0.71}}, "Si_O_Si_bridges": 42, "oxygens_on_one_Si": 11, "O_O_bonds": 0}, "structure_from_the_learned_potentials": {"cell_angstrom": [10.5, 10.5, 28.0], "elements": "O O Si O O O O Si O O O Si O O O Si O Si Si O O O O O O O Si O Si Si O O O Si O O Si O Si O Si O O O O Si O O Si O Si O O O O Si O O Si O O Si Si O O Si Si O Si Si O O O Hf O Hf O Hf Hf Hf Hf Hf O O O O O Hf O O O O O O O Hf O Hf O Hf O Hf O O Hf O Hf O Hf O O O Hf O O O O Hf O O O O O Hf O Hf Hf O O O Hf O Hf O O O O Hf O Hf O O O O O O Li Li O O Ge O Ge", "tags": "011101100111100111110100110110010101000001100110000011000111101100001101111222121222221211121211222122211122121111222122121211211211111122222121111111111", "positions_angstrom": [[8.967, 6.445, 8.539], [8.727, 9.914, 13.358], [9.803, 2.537, 14.498], [5.022, 6.532, 10.291], [9.405, 0.626, 8.425], [7.766, 5.786, 12.708], [9.299, 5.135, 10.713], [9.169, 3.607, 6.67], [5.308, 5.463, 5.711], [6.246, 1.074, 13.967], [10.129, 6.874, 12.67], [8.899, 6.346, 11.748], [3.197, 7.68, 11.696], [7.286, 8.563, 8.302], [1.901, 3.538, 7.952], [9.414, 0.621, 12.595], [4.815, 6.382, 15.87], [2.047, 4.372, 9.302], [9.85, 10.252, 9.648], [2.544, 9.585, 9.954], [4.008, 9.13, 7.791], [3.65, 4.639, 9.355], [6.119, 5.39, 8.144], [0.86, 5.498, 9.212], [4.352, 10.161, 11.65], [9.586, 1.754, 17.752], [3.455, 10.267, 8.787], [6.579, 3.516, 13.153], [2.972, 9.277, 11.516], [6.698, 5.622, 6.592], [3.082, 10.198, 5.629], [10.063, 0.262, 11.085], [2.336, 0.606, 7.963], [0.309, 6.839, 14.19], [7.866, 4.524, 6.245], [10.486, 1.396, 13.513], [9.377, 0.523, 6.798], [7.292, 7.122, 6.236], [1.704, 3.716, 6.349], [3.676, 7.601, 5.496], [1.979, 0.696, 6.368], [3.294, 1.078, 14.582], [5.151, 6.663, 13.128], [3.804, 6.419, 7.676], [4.608, 0.813, 9.31], [2.779, 3.553, 11.9], [6.136, 1.578, 11.283], [8.884, 2.026, 6.346], [8.414, 7.812, 9.213], [9.402, 3.874, 8.255], [4.685, 5.792, 8.867], [0.396, 0.261, 6.22], [1.716, 3.586, 10.658], [1.968, 3.348, 13.237], [2.661, 4.949, 5.786], [9.754, 5.168, 9.16], [0.123, 4.007, 5.987], [9.17, 3.896, 13.859], [6.78, 1.962, 12.715], [3.616, 4.973, 11.99], [8.185, 7.523, 10.788], [7.172, 8.71, 6.668], [7.681, 4.583, 13.793], [3.711, 2.279, 11.508], [8.358, 9.813, 6.299], [4.127, 9.036, 6.175], [3.829, 6.07, 6.093], [2.122, 2.226, 5.792], [4.257, 6.455, 11.776], [4.653, 1.104, 10.95], [5.762, 9.239, 6.002], [9.802, 8.743, 9.259], [7.226, 6.49, 17.547], [7.752, 2.758, 17.283], [0.63, 2.969, 15.361], [3.851, 9.415, 20.969], [0.35, 5.534, 22.449], [2.098, 1.578, 22.073], [2.366, 9.874, 14.5], [7.346, 4.171, 20.979], [5.675, 5.253, 17.317], [2.099, 6.83, 22.077], [9.089, 5.581, 20.498], [7.351, 7.979, 22.504], [9.087, 0.33, 20.486], [0.349, 7.976, 22.5], [8.584, 1.832, 15.328], [0.349, 4.168, 20.975], [9.034, 9.614, 16.502], [3.792, 3.698, 15.135], [1.788, 2.017, 18.243], [5.602, 8.3, 20.689], [7.032, 5.166, 15.11], [2.098, 5.58, 20.494], [0.424, 4.588, 18.89], [0.324, 8.306, 16.699], [7.346, 2.726, 22.502], [7.348, 9.417, 20.97], [9.095, 3.054, 20.686], [8.847, 5.676, 18.36], [9.098, 8.3, 20.686], [0.348, 9.416, 20.971], [7.343, 0.284, 22.444], [8.327, 1.764, 12.284], [7.647, 10.175, 15.087], [0.348, 9.73, 18.728], [9.094, 1.58, 22.072], [5.597, 3.054, 20.688], [2.278, 0.165, 18.21], [5.6, 5.583, 20.496], [6.387, 0.519, 16.433], [9.763, 6.847, 15.436], [0.492, 3.19, 17.433], [3.932, 9.628, 18.884], [3.85, 0.281, 22.443], [2.1, 3.051, 20.683], [0.349, 2.724, 22.495], [8.953, 10.496, 18.396], [5.596, 0.331, 20.484], [3.849, 7.975, 22.5], [7.294, 4.2, 18.767], [2.099, 8.301, 20.685], [7.253, 9.42, 18.821], [5.6, 6.83, 22.082], [3.967, 8.807, 14.606], [4.747, 1.849, 15.576], [5.597, 1.577, 22.073], [1.886, 9.816, 12.535], [3.997, 5.138, 18.462], [0.341, 0.283, 22.442], [5.668, 0.175, 18.369], [9.167, 4.216, 16.988], [2.136, 5.827, 18.282], [7.259, 1.45, 18.686], [10.087, 7.148, 18.139], [4.081, 1.089, 17.314], [7.346, 5.534, 22.46], [9.098, 6.831, 22.082], [3.846, 2.723, 22.502], [3.849, 4.167, 20.976], [2.096, 0.328, 20.49], [1.825, 4.638, 16.677], [3.849, 5.533, 22.451], [2.061, 7.522, 17.387], [6.733, 8.38, 14.939], [1.007, 8.262, 14.62], [5.094, 4.903, 14.395], [7.862, 6.824, 15.683], [5.911, 3.317, 16.643], [1.457, 5.695, 14.242], [5.181, 7.601, 14.678], [1.569, 10.063, 16.4], [2.08, 4.14, 14.858]]}, "structure_after_r2SCAN": {"cell_angstrom": [10.5, 10.5, 28.0], "elements": "O O Si O O O O Si O O O Si O O O Si O Si Si O O O O O O O Si O Si Si O O O Si O O Si O Si O Si O O O O Si O O Si O Si O O O O Si O O Si O O Si Si O O Si Si O Si Si O O O Hf O Hf O Hf Hf Hf Hf Hf O O O O O Hf O O O O O O O Hf O Hf O Hf O Hf O O Hf O Hf O Hf O O O Hf O O O O Hf O O O O O Hf O Hf Hf O O O Hf O Hf O O O O Hf O Hf O O O O O O Li Li O O Ge O Ge", "tags": "011101100111100111110100110110010101000001100110000011000111101100001101111222121222221211121211222122211122121111222122121211211211111122222121111111111", "positions_angstrom": [[8.967, 6.445, 8.539], [8.778, 9.866, 13.312], [9.851, 2.516, 14.418], [5.048, 6.495, 10.294], [9.405, 0.626, 8.425], [7.783, 5.792, 12.686], [9.302, 5.138, 10.705], [9.169, 3.607, 6.67], [5.308, 5.463, 5.711], [6.304, 1.041, 13.89], [10.159, 6.87, 12.646], [8.921, 6.356, 11.741], [3.23, 7.629, 11.669], [7.286, 8.563, 8.302], [1.901, 3.538, 7.952], [9.462, 0.572, 12.547], [4.961, 6.294, 15.926], [2.047, 4.371, 9.304], [9.912, 10.233, 9.616], [2.564, 9.551, 9.939], [4.008, 9.13, 7.791], [3.649, 4.634, 9.32], [6.119, 5.39, 8.144], [0.86, 5.498, 9.212], [4.403, 10.101, 11.611], [9.596, 1.721, 17.66], [3.455, 10.267, 8.787], [6.665, 3.488, 13.061], [3.015, 9.226, 11.496], [6.698, 5.622, 6.592], [3.082, 10.198, 5.629], [10.14, 0.208, 11.056], [2.336, 0.606, 7.963], [0.339, 6.817, 14.165], [7.866, 4.524, 6.245], [10.525, 1.365, 13.45], [9.377, 0.523, 6.798], [7.292, 7.122, 6.236], [1.704, 3.716, 6.349], [3.676, 7.601, 5.496], [1.979, 0.696, 6.368], [3.374, 1.008, 14.512], [5.157, 6.579, 13.146], [3.804, 6.419, 7.676], [4.608, 0.813, 9.31], [2.781, 3.509, 11.882], [6.136, 1.585, 11.236], [8.884, 2.026, 6.346], [8.414, 7.812, 9.213], [9.402, 3.874, 8.255], [4.685, 5.792, 8.867], [0.396, 0.261, 6.22], [1.724, 3.549, 10.631], [1.95, 3.336, 13.203], [2.661, 4.949, 5.786], [9.754, 5.168, 9.16], [0.123, 4.007, 5.987], [9.254, 3.862, 13.722], [6.839, 1.93, 12.649], [3.632, 4.917, 11.933], [8.212, 7.543, 10.787], [7.172, 8.71, 6.668], [7.758, 4.542, 13.723], [3.681, 2.208, 11.506], [8.358, 9.813, 6.299], [4.127, 9.036, 6.175], [3.829, 6.07, 6.093], [2.122, 2.226, 5.792], [4.281, 6.396, 11.788], [4.663, 1.071, 10.95], [5.762, 9.239, 6.002], [9.806, 8.736, 9.194], [7.325, 6.489, 17.57], [7.773, 2.742, 17.153], [0.662, 2.93, 15.304], [3.873, 9.33, 20.882], [0.371, 5.448, 22.362], [2.12, 1.493, 21.985], [2.427, 9.813, 14.484], [7.368, 4.085, 20.892], [5.717, 5.221, 17.518], [2.121, 6.745, 21.99], [9.111, 5.496, 20.41], [7.373, 7.893, 22.416], [9.109, 0.245, 20.398], [0.371, 7.891, 22.412], [8.61, 1.835, 15.238], [0.37, 4.082, 20.887], [9.052, 9.57, 16.438], [3.79, 3.645, 15.07], [1.825, 1.94, 18.168], [5.624, 8.215, 20.601], [7.167, 5.049, 15.084], [2.12, 5.495, 20.406], [0.44, 4.459, 18.835], [0.396, 8.27, 16.669], [7.368, 2.64, 22.414], [7.37, 9.331, 20.882], [9.117, 2.969, 20.598], [8.936, 5.616, 18.29], [9.12, 8.215, 20.598], [0.37, 9.33, 20.883], [7.365, 0.198, 22.356], [8.368, 1.686, 12.173], [7.672, 10.098, 15.024], [0.36, 9.628, 18.621], [9.116, 1.495, 21.984], [5.619, 2.969, 20.6], [2.322, 0.097, 18.151], [5.622, 5.497, 20.408], [6.391, 0.471, 16.33], [9.805, 6.804, 15.422], [0.535, 3.114, 17.37], [3.974, 9.549, 18.795], [3.872, 0.196, 22.355], [2.122, 2.966, 20.595], [0.371, 2.639, 22.407], [8.971, 10.474, 18.318], [5.618, 0.246, 20.396], [3.871, 7.89, 22.412], [7.328, 4.163, 18.683], [2.121, 8.216, 20.598], [7.283, 9.373, 18.73], [5.622, 6.744, 21.994], [4.0, 8.702, 14.613], [4.77, 1.822, 15.542], [5.618, 1.491, 21.985], [1.94, 9.768, 12.515], [3.941, 5.117, 18.454], [0.362, 0.198, 22.354], [5.698, 0.107, 18.288], [9.209, 4.172, 16.916], [2.059, 5.855, 18.205], [7.278, 1.41, 18.554], [10.413, 6.916, 18.108], [4.103, 1.046, 17.264], [7.367, 5.449, 22.372], [9.119, 6.746, 21.994], [3.867, 2.638, 22.414], [3.871, 4.082, 20.889], [2.118, 0.243, 20.402], [1.824, 4.623, 16.619], [3.87, 5.448, 22.364], [2.191, 7.526, 17.232], [6.773, 8.31, 14.879], [1.024, 8.246, 14.58], [5.216, 4.815, 14.566], [7.888, 6.74, 15.661], [5.879, 3.336, 16.639], [1.505, 5.693, 14.186], [5.223, 7.505, 14.7], [1.594, 10.041, 16.339], [2.095, 4.13, 14.818]]}, "run_times": ["melt and quench of 2 cells with the learned potential PET-MAD, 64 runs (153 atoms): 1,897 to 5,195 s each on 4 vCPUs (AMD EPYC, Intel Xeon).", "r²SCAN relaxation, 127 runs (153 atoms): 91 to 842 s each on 16 vCPUs (AMD EPYC, Intel Xeon).", "HSE06 single point, 4 runs (153 atoms): 380 to 517 s each on 16 vCPUs (AMD EPYC)."]}